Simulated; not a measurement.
{"formula": "Ti2GaSi3", "space_group": "Amm2", "property": "orbital make-up of the electronic states", "method": {"name": "r²SCAN, with Löwdin's projections of the states", "program": "our DFT code", "known_error": "In our tests on 61 crystals, our DFT code and VASP agreed within 0.05 eV on a centre and 1 point on a share nine times in ten, but another choice of orbitals often changes a share by 10 to 60% of itself, and typically moves a centre by 0.1 eV, or by 0.3 for an early metal's d and 0.7 for a metal's p."}, "notes": ["Our DFT code projects the states on free atoms' orbitals, made orthogonal by Löwdin's method, and our own script averages over energy, so counts and shares are approximate.", "A shell's centre is the mean energy of the middle 80% of its filled states, over all its element's atoms, and its marks are the means around their 10% and 90% points. Its count includes its share of the bonds, so a formally empty shell has one too.", "Energies are from the Fermi level, and states are counted down to −17 eV. A shell may have gaps between its marks, so its centre is a mean and needn't be a level. Weight in a distant band can pull a mark far out, and the centre too.", "Densities of states are of both spins, and are converged to about 5%, except beside narrow peaks and in dips. Those at the Fermi level are averaged over about 0.1 eV, so beside a steep edge they take in its tail.", "The rest of the states lies in shells that aren't named, such as most elements' outer s, or in no orbital, as between the atoms. Most metals' empty p shells aren't projected on, so their neighbours' counts and shares take in part of that weight."], "structure": {"cell": {"a": 3.59, "b": 3.579, "c": 13.599}, "sites": [["Ti", "2a", 0, 0, 0], ["Ti", "2b", 0.5, 0, 0.197], ["Ga", "2a", 0, 0, 0.3471], ["Si", "2a", 0, 0, 0.6576], ["Si", "2b", 0.5, 0, 0.5396], ["Si", "2b", 0.5, 0, 0.8504]], "relaxed_in": "r²SCAN", "starting_structure": "a calculated one, made by putting other elements into a structure from the Materials Project or the Crystallography Open Database and relaxing it with the learned potential PET-OMat"}, "values": {"filled_shells": {"Ti 3d": {"electrons_per_atom": 3.2, "centre_eV": -2.06, "lower_mark_eV": -5.9, "upper_mark_eV": -0.4}, "Ga 4s": {"electrons_per_atom": 1.1, "centre_eV": -6.9, "lower_mark_eV": -11.1, "upper_mark_eV": -2.7}, "Ga 4p": {"electrons_per_atom": 2.2, "centre_eV": -4.35, "lower_mark_eV": -10.1, "upper_mark_eV": -0.9}, "Si 3p": {"electrons_per_atom": 2.8, "centre_eV": -3.98, "lower_mark_eV": -8.7, "upper_mark_eV": -1.4}}, "states_at_the_fermi_level_per_eV_per_atom": 0.32, "mean_states_per_eV_per_atom_in_ranges_from_the_fermi_level": {"−1.5 to 0 eV": 0.47, "−0.3 to 0 eV": 0.36, "0 to 0.3 eV": 0.26, "0 to 1.5 eV": 0.36}, "shares_at_the_fermi_level_percent": {"Ti 3d": 74, "Si 3p": 13, "Ga 4p": 6, "Ga 4s": 1, "the rest": 6}, "states_at_the_fermi_level_per_eV_per_atom_of_its_element": {"Ti 3d": 0.7, "Ga 4s": 0.017, "Ga 4p": 0.11, "Si 3p": 0.079}}, "ground_state": {"method": "r²SCAN", "program": "our DFT code", "energy_above_hull_meV_per_atom": 10, "magnetic_order": "none"}, "notes_on_the_results": {"notes": ["Within 1.5 eV of the Fermi level the density of states, per eV and atom and averaged over about 0.1 eV, is highest (0.74) at the upper end of that range. Within 1.5 eV of the Fermi level it is lowest (0.24) at +0.45 eV."]}, "run_times": {"this_property": ["Our DFT code, r²SCAN single point with density of states (6 atoms, 10×10×10 k-mesh, 6,498-point k-mesh for the density of states): 24 s on 16 vCPUs (AMD EPYC)."]}}